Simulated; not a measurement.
{"formula": "YHfPt4Ga2", "space_group": "P-6m2", "property": "electric field gradients and quadrupole couplings", "method": {"name": "r²SCAN", "program": "dft", "known_error": "These runs use's own PAW data, which differ from the ground state's."}, "notes": ["The gradients are for atoms at rest. Vzz is the tensor's principal value of largest size. A coupling is the size of eQVzz/h, for the isotope's tabulated quadrupole moment Q (Stone, IAEA, INDC(NDS)-0833, 2021). A site's number counts its element's sites in the structure's order.", "Spin–orbit coupling is left out, which can move the gradients at and beside Hf and Pt. In our tests it moved some heavy elements' by next to nothing, and Bi's in Bi₂Se₃ by over half."], "caution": "Some of these results are doubtful; see the notes after them.", "values": {"sites": {"Y": {"Vzz_1e21_V_per_m2": -5.33, "asymmetry": 0.0}, "Hf": {"Vzz_1e21_V_per_m2": -12.7, "asymmetry": 0.0, "isotope": "177Hf", "quadrupole_coupling_size_MHz": 1034, "highest_NQR_line_MHz": 221}, "Pt1": {"Vzz_1e21_V_per_m2": -19.9, "asymmetry": 0.0, "Vzz_axis": "along c (towards a neighbouring Pt)"}, "Pt2": {"Vzz_1e21_V_per_m2": -2.04, "asymmetry": 0.0, "Vzz_axis": "along c"}, "Ga": {"Vzz_1e21_V_per_m2": 10.4, "asymmetry": 0.0, "isotope": "69Ga", "quadrupole_coupling_size_MHz": 43.0, "highest_NQR_line_MHz": 21.5}}}, "structure": {"cell": {"a": 4.303, "c": 8.912}, "sites": [["Y", "1a", 0, 0, 0], ["Hf", "1d", "1/3", "2/3", 0.5], ["Pt", "2g", 0, 0, 0.3468], ["Pt", "2h", "1/3", "2/3", 0.1768], ["Ga", "2i", "2/3", "1/3", 0.2495]], "relaxed_in": "r²SCAN", "starting_structure": "a calculated one from the Open Quantum Materials Database"}, "ground_state": {"method": "r²SCAN", "program": "dft", "energy_above_hull_meV_per_atom": 26, "magnetic_order": "none"}, "notes_on_the_results": {"notes": ["By Löwdin's projections in the DFT code, Pt1's d orbitals hold 8.97 electrons, and dxy + dx²−y² − (dxz + dyz)/2 − dz² is −0.07, with z along the axis of Vzz; Pt2's d orbitals hold 9.00 electrons, and dxy + dx²−y² − (dxz + dyz)/2 − dz² is −0.07, with z along the axis of Vzz. These counts move charge from anions to cations, so they compare only between sites with like neighbours, and to about 0.03 electron. A positive imbalance makes Vzz more positive, but uneven p orbitals, which aren't counted, often outweigh it.", "The gradient at Pt1 and Pt2 is what is left of large parts that cancel.", "At Y, Hf and Ga, a coarser mesh of k-points may change the gradient by up to a quarter, or by 0.04 × 10²¹ V/m² where it is small.", "We haven't compared a gradient at Pt1 and Pt2 with measurement, so the known error doesn't cover it."]}, "run_times": {"this_property": ["r²SCAN single point with electric field gradients (8 atoms, 3,249 k-points): 96 s on 4 vCPUs (Intel Xeon).", "r²SCAN single point with electric field gradients on a coarser k-mesh as a check (8 atoms, 1,575 k-points): 61 s on 4 vCPUs (Intel Xeon).", "r²SCAN single point (8 atoms, 864 k-points): 31 s on 4 vCPUs (AMD EPYC).", "Together these used 13 vCPU-minutes."]}}